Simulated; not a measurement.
{"formula": "FeV2S4", "space_group": "C2/m", "property": "magnetic ground state among collinear orders", "method": {"name": "r²SCAN", "program": "dft", "known_error": "On metals of V to Ni other than oxides and halides in our tests, it told rightly whether a magnet has a net moment or is an antiferromagnet in 82 of 96, made strong magnets' net moments 14% too large on average, and gave moments to 13 of 22 that have no magnetic order. Its competing phases and elements may have used one too. Put on one zero, their energies agreed within 0.13 meV per atom in nine of ten, but about one magnetic run in fifty ended in another state."}, "notes": ["The moments are spins alone, and a site's is that within a sphere whose radius is about 0.4 of its atom's shortest bond.", "A label such as S1 counts that element's sites, in the structure's order.", "The polarisation is averaged over about 0.1 eV, and is negative since it favours the spin of the negative moments.", "r²SCAN can give a metal moments that are too large, or that the real one lacks, and can choose the wrong order."], "caution": "Some of these results are doubtful; see the notes after them.", "values": {"magnetic_order": "ferrimagnetic", "kind_of_order_is_decided_in_this_method": true, "net_moment_μB_per_formula_unit": 0.0, "site_moments_μB": {"Fe": 3.34, "V": -1.63, "S1": 0.11, "S2": 0.11}, "spin_polarisation_at_fermi_level_percent": -100, "whole_band_gap_of_the_insulating_spin_eV": 0.78, "list_of_orders": [{"order": "the ground state's order (spins opposed in all of the Fe–V pairs at 2.97 Å, none of the V–V pairs at 3.09 Å and all of the Fe–V pairs at 4.56 Å)", "energy_meV_per_magnetic_atom": -74}, {"order": "spins opposed in all of the Fe–V pairs at 2.97 Å, half of the V–V pairs at 3.09 Å and none of the Fe–V pairs at 4.56 Å", "energy_meV_per_magnetic_atom": -38}, {"order": "spins opposed in all of the Fe–V pairs at 2.97 Å, all of the V–V pairs at 3.09 Å and all of the Fe–V pairs at 4.56 Å", "energy_meV_per_magnetic_atom": -29}, {"order": "parallel spins", "energy_meV_per_magnetic_atom": 0}]}, "structure": {"cell": {"a": 12.675, "b": 3.466, "c": 5.897, "beta": 115.96}, "sites": [["Fe", "2a", 0, 0, 0], ["V", "4i", 0.2594, 0, 0.2923], ["S", "4i", 0.119, 0, 0.454], ["S", "4i", 0.3621, 0, 0.0195]], "relaxed_in": "r²SCAN", "starting_structure": "a calculated one from the Materials Project"}, "ground_state": {"method": "r²SCAN", "program": "dft", "energy_above_hull_meV_per_atom": 22}, "notes_on_the_results": {"notes": ["By their coarse meshes of k-points, the list's energies can be several meV off.", "Spins are opposed in all of the Fe–V pairs at 2.97 Å and in none of the V–V pairs at 3.09 Å.", "This is the lowest state found from 25 collinear starts. The list's distances and energies, per Fe or V atom, are from rougher runs with fewer k-points, on one structure close to the final one. With the two compared states relaxed and with the full k-points, this state lies 54 meV per Fe or V atom below parallel spins. The list leaves out further states, from −12.0 up.", "It is a half-metal, with its gap in the spin of the positive moments.", "The ground state's bands, in r²SCAN, touch or overlap only slightly, and that functional can close a real gap."]}}